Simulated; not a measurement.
{"material": "amorphous SiO₂/largely crystalline HfO₂ with an oxide layer of 75% Nd and 25% Sm", "family": "dipole layers between amorphous silica and largely crystalline hafnia", "design": {"dopant": "Sm", "codopant": "Nd", "share": 75}, "added_cations_1e14_per_cm2": {"Nd": 5.44, "Sm": 1.81}, "method": "Learned potentials made this structure. NEP89 quenched the two films, and PET-MAD relaxed them, and then, with every mass set to 25 u, melted the middle of the stack at 5000 K, held it at 3200 K for 4.5 ps, cooled it to 1400 K in 9 ps and then to 100 K, and relaxed it. r²SCAN in our DFT code at 500 eV (PAW, Γ point, dipole correction) then relaxed it for up to 12 steps, towards 0.12 eV/Å. Atoms tagged 0 stayed where the potentials put them, and those tagged 2 moved as one body. The undoped stacks' and crystalline oxides' values were calculated beforehand in our DFT code, with the same PAW files. A threshold shift is the vacuum step of a blank, which is the same stack with a layer of HfO₂, less this stack's. The learned potential is poor for open 4f shells, so it melted La in place of Nd, and only the DFT relaxation tells the two apart. There Nd is trivalent, with its 4f electrons held in the core, so their levels are left out of the gap. The learned potential is poor for open 4f shells, so it melted Y in place of Sm, and only the DFT relaxation tells the two apart. There Sm is trivalent, with its 4f electrons held in the core, so their levels are left out of the gap.", "check_against_measurements": "This method missed its check: for six elements, differences between mean shifts were 0.32 V off, where 0.25 was allowed and predicting no change gives 0.44. That supports a large change's direction, and not its size. The other quantities are unchecked. No measured shift was compared for Nd. No measured shift was compared for Sm.", "limits": "There is no silicon channel, gate metal or fixed charge, and the layer was put at the interface by hand. The potentials have no explicit long-range electrostatics. PET-MAD's energies favour large dipoles more than r²SCAN's do, so it probably exaggerates differences between layers. The slab's free faces can set its gap. The melt's height is fixed by an assumed volume for each oxide, which the added thickness mostly repeats.", "note": "This is one small glass. Its step scatters from glass to glass by 0.6 to 1.2 V, depending on the layer, so only the mean of many is a prediction. A state's shares are as our DFT code divides it among the atoms, and another division would give other shares.", "caution": "Some of these results are doubtful; see the notes after them.", "zero_of_the_shifts": "The blank only adds HfO₂ to HfO₂, which should shift nothing, yet its vacuum step lies 0.26 ± 0.05 V from that of the stack with no layer, for an unknown cause. So the zero of these shifts is unsure by about that much, and those from the blank were mostly more negative than the measured ones.", "threshold_shift_of_all_cells_V": {"mean": -0.48, "standard_error": 0.07, "cells": 128, "mean_from_the_stack_with_no_layer": -0.215}, "r2SCAN": {"vacuum_step_hafnia_less_silica_eV": -1.214, "slab_gap_eV": 4.317, "highest_filled_state_shares": {"O": 0.96, "Si": 0.03, "Hf": 0.0, "Nd": 0.01, "Sm": 0.0}, "lowest_empty_state_shares": {"O": 0.39, "Si": 0.0, "Hf": 0.6, "Nd": 0.0, "Sm": 0.0}, "threshold_shift_V": -0.488, "largest_force_left_eV_per_angstrom": 0.102, "dopants": {"Nd": {"effective_coordination_number": 5.04, "oxygen_bond_angstrom": 2.37, "share_of_its_oxygens_on_Si": 0.35, "share_of_its_oxygens_on_Hf": 0.58}, "Sm": {"effective_coordination_number": 5.15, "oxygen_bond_angstrom": 2.335, "share_of_its_oxygens_on_Si": 0.25, "share_of_its_oxygens_on_Hf": 0.67}}, "Si_O_Si_bridges": 43, "oxygens_on_one_Si": 10, "O_O_bonds": 0}, "structure_from_the_learned_potentials": {"cell_angstrom": [10.5, 10.5, 29.0], "elements": "O O O O O Si Si Si Si O Si Si O O O O O O O O Si Si O O Si Si O O O O Si O O Si Si O O Si O O Si Si Si Si O Si O O O O O O Si Si O O O Si O O O O O Si O O O O O Si O O Hf O Hf Hf Hf Hf O O O O O O O O O O O Hf O O O O O O O O O O O O O O Hf Hf Hf O O O O O Hf Hf Hf O O O O O Hf Hf Hf Hf Hf Hf O Hf O Hf Hf O O O O O Hf Hf O O Hf O O O O O Nd Nd O O O Nd O Sm O Nd O O O O Nd O Sm Nd", "tags": "01101001111001001110010101100011110000111111101110000111000000000011100122111121112121122122212112121221121221212121121212212222112211112122211211111111111111111111", "positions_angstrom": [[1.5, 6.109, 8.415], [4.572, 2.684, 11.202], [9.67, 1.919, 11.683], [9.453, 1.032, 5.089], [1.221, 8.816, 14.024], [4.208, 8.184, 6.094], [9.647, 2.476, 5.883], [9.318, 6.261, 11.582], [0.747, 8.526, 12.528], [3.66, 9.483, 10.213], [7.197, 4.107, 9.297], [3.072, 6.487, 8.282], [7.533, 4.379, 7.785], [9.372, 4.657, 12.128], [8.498, 3.562, 5.47], [2.8, 2.696, 7.408], [2.42, 1.786, 9.764], [4.764, 4.914, 12.992], [7.966, 9.541, 14.606], [9.347, 2.106, 7.447], [7.524, 4.675, 6.198], [3.364, 4.079, 13.32], [7.769, 8.031, 7.527], [2.88, 0.876, 12.184], [6.704, 9.218, 7.557], [0.288, 7.1, 8.789], [6.376, 0.846, 13.87], [3.265, 4.152, 5.323], [8.193, 6.123, 5.814], [9.105, 8.671, 5.287], [3.001, 2.174, 11.268], [6.437, 2.658, 9.372], [9.205, 0.398, 9.618], [8.789, 3.275, 11.443], [9.963, 10.041, 5.6], [0.976, 9.902, 5.08], [5.645, 8.907, 6.372], [2.952, 1.328, 8.272], [5.817, 0.536, 10.79], [2.454, 3.512, 12.045], [7.093, 9.974, 13.27], [2.569, 8.298, 10.252], [9.408, 0.339, 11.255], [6.04, 2.168, 10.852], [9.846, 6.54, 10.005], [2.338, 2.895, 5.851], [8.094, 10.29, 12.016], [3.464, 6.943, 9.825], [7.832, 6.751, 11.88], [3.351, 7.867, 7.447], [0.69, 3.065, 5.719], [9.98, 10.101, 7.222], [4.397, 5.188, 5.962], [4.982, 10.232, 9.651], [5.926, 9.095, 8.994], [10.307, 7.189, 12.515], [5.934, 4.643, 5.758], [2.359, 10.478, 5.696], [3.961, 5.355, 7.53], [3.424, 9.337, 5.274], [2.252, 0.192, 7.328], [2.692, 1.472, 5.101], [4.458, 0.77, 8.536], [8.807, 7.499, 6.42], [10.143, 7.243, 7.284], [4.354, 6.725, 5.347], [1.192, 8.383, 9.368], [6.36, 5.25, 10.019], [8.677, 3.75, 9.912], [9.003, 0.622, 8.004], [7.481, 0.161, 7.574], [2.164, 8.137, 11.792], [3.911, 5.032, 23.491], [5.061, 3.281, 23.915], [8.022, 8.401, 19.775], [2.724, 8.752, 19.783], [1.698, 8.922, 15.954], [10.403, 10.221, 18.312], [10.311, 3.291, 23.919], [1.168, 1.362, 18.092], [3.74, 0.114, 19.49], [1.844, 5.522, 18.042], [2.619, 3.289, 23.866], [9.404, 6.746, 20.136], [5.381, 5.032, 22.102], [9.077, 3.133, 19.504], [9.506, 5.315, 18.051], [5.38, 8.534, 22.099], [10.307, 10.29, 23.914], [7.971, 1.46, 19.727], [7.865, 10.288, 23.865], [7.907, 8.538, 21.908], [5.382, 1.536, 22.097], [0.379, 6.893, 16.185], [2.616, 10.286, 23.862], [1.492, 8.646, 18.17], [4.341, 8.29, 18.786], [2.66, 1.541, 21.907], [1.491, 3.351, 20.292], [2.658, 8.54, 21.902], [6.862, 6.282, 15.6], [5.058, 10.285, 23.912], [5.056, 6.783, 23.914], [6.919, 4.863, 18.167], [5.441, 10.074, 18.457], [1.246, 10.291, 22.389], [2.305, 1.555, 19.737], [7.909, 5.037, 21.91], [10.307, 6.787, 23.915], [10.424, 9.754, 16.338], [7.864, 6.791, 23.865], [6.868, 8.618, 17.963], [6.5, 3.285, 22.39], [5.513, 3.471, 18.577], [1.249, 3.291, 22.391], [6.37, 1.563, 18.407], [6.832, 6.768, 20.202], [7.911, 1.54, 21.908], [6.628, 10.15, 20.209], [7.868, 3.288, 23.866], [2.657, 4.928, 19.746], [3.909, 8.534, 23.488], [9.159, 8.538, 23.493], [8.176, 5.036, 19.739], [6.495, 6.784, 22.39], [9.162, 5.037, 23.494], [2.615, 6.79, 23.858], [3.914, 1.534, 23.49], [1.724, 6.822, 20.199], [1.926, 5.674, 15.924], [6.497, 10.286, 22.389], [0.13, 8.54, 22.103], [6.665, 3.312, 20.311], [9.381, 8.303, 18.17], [2.722, 0.106, 15.722], [4.947, 3.73, 16.615], [9.163, 1.54, 23.494], [0.221, 6.798, 18.57], [0.132, 1.543, 22.103], [2.66, 5.034, 21.905], [1.244, 6.788, 22.386], [1.316, 10.257, 20.24], [1.49, 3.654, 16.21], [0.13, 5.039, 22.101], [8.866, 1.006, 17.773], [3.524, 2.8, 18.704], [8.637, 7.746, 15.865], [6.347, 4.132, 14.788], [4.497, 5.185, 19.233], [5.878, 8.954, 12.897], [7.211, 2.81, 11.864], [4.117, 0.069, 13.791], [5.324, 0.113, 16.55], [7.339, 0.803, 16.013], [9.144, 10.238, 19.939], [5.413, 6.665, 17.497], [0.085, 9.807, 11.734], [2.434, 5.152, 14.098], [3.126, 7.286, 16.113], [3.816, 2.793, 14.283], [5.641, 6.661, 11.601], [8.007, 2.833, 15.709], [3.104, 2.272, 16.382], [9.882, 3.15, 17.21]]}, "structure_after_r2SCAN": {"cell_angstrom": [10.5, 10.5, 29.0], "elements": "O O O O O Si Si Si Si O Si Si O O O O O O O O Si Si O O Si Si O O O O Si O O Si Si O O Si O O Si Si Si Si O Si O O O O O O Si Si O O O Si O O O O O Si O O O O O Si O O Hf O Hf Hf Hf Hf O O O O O O O O O O O Hf O O O O O O O O O O O O O O Hf Hf Hf O O O O O Hf Hf Hf O O O O O Hf Hf Hf Hf Hf Hf O Hf O Hf Hf O O O O O Hf Hf O O Hf O O O O O Nd Nd O O O Nd O Sm O Nd O O O O Nd O Sm Nd", "tags": "01101001111001001110010101100011110000111111101110000111000000000011100122111121112121122122212112121221121221212121121212212222112211112122211211111111111111111111", "positions_angstrom": [[1.5, 6.109, 8.415], [4.459, 2.681, 11.258], [9.518, 1.923, 11.722], [9.453, 1.032, 5.089], [1.096, 8.954, 13.858], [4.208, 8.184, 6.094], [9.647, 2.476, 5.883], [9.226, 6.272, 11.527], [0.633, 8.562, 12.392], [3.63, 9.507, 10.193], [7.111, 4.126, 9.278], [3.072, 6.487, 8.282], [7.533, 4.379, 7.785], [9.301, 4.684, 12.102], [8.498, 3.562, 5.47], [2.8, 2.696, 7.408], [2.39, 1.736, 9.756], [4.436, 5.208, 12.735], [7.506, 9.531, 14.401], [9.347, 2.106, 7.447], [7.524, 4.675, 6.198], [3.034, 4.379, 13.062], [7.769, 8.031, 7.527], [2.69, 0.984, 12.272], [6.704, 9.218, 7.557], [0.269, 7.083, 8.782], [5.932, 0.785, 13.527], [3.265, 4.152, 5.323], [8.193, 6.123, 5.814], [9.105, 8.671, 5.287], [2.883, 2.209, 11.271], [6.288, 2.723, 9.387], [9.146, 0.446, 9.604], [8.674, 3.303, 11.462], [9.963, 10.041, 5.6], [0.976, 9.902, 5.08], [5.645, 8.907, 6.372], [2.952, 1.328, 8.272], [5.79, 0.574, 10.747], [2.259, 3.637, 11.802], [6.75, 9.954, 13.0], [2.536, 8.332, 10.212], [9.271, 0.364, 11.232], [5.926, 2.209, 10.873], [9.787, 6.52, 9.953], [2.338, 2.895, 5.851], [7.94, 10.265, 11.925], [3.449, 6.974, 9.821], [7.749, 6.773, 11.83], [3.351, 7.867, 7.447], [0.69, 3.065, 5.719], [9.98, 10.101, 7.222], [4.397, 5.188, 5.962], [4.971, 10.235, 9.644], [5.915, 9.088, 8.995], [10.239, 7.215, 12.414], [5.934, 4.643, 5.758], [2.359, 10.478, 5.696], [3.961, 5.355, 7.53], [3.424, 9.337, 5.274], [2.252, 0.192, 7.328], [2.692, 1.472, 5.101], [4.458, 0.77, 8.536], [8.807, 7.499, 6.42], [10.143, 7.243, 7.284], [4.354, 6.725, 5.347], [1.159, 8.385, 9.336], [6.285, 5.32, 9.902], [8.568, 3.736, 9.921], [9.003, 0.622, 8.004], [7.481, 0.161, 7.574], [2.1, 8.204, 11.742], [3.266, 5.239, 23.17], [4.416, 3.488, 23.595], [7.409, 8.634, 19.468], [2.158, 8.981, 19.486], [1.156, 9.145, 15.8], [9.811, 10.482, 18.059], [9.665, 3.498, 23.599], [0.551, 1.651, 17.789], [3.119, 0.344, 19.071], [1.201, 5.671, 17.72], [1.973, 3.496, 23.546], [8.811, 6.961, 19.835], [4.736, 5.24, 21.781], [8.447, 3.395, 19.21], [8.856, 5.6, 17.69], [4.735, 8.741, 21.778], [9.662, 10.497, 23.594], [7.331, 1.712, 19.402], [7.22, 10.496, 23.544], [7.262, 8.745, 21.587], [4.736, 1.743, 21.776], [-0.177, 7.165, 15.89], [1.971, 10.493, 23.541], [0.909, 8.845, 17.924], [3.772, 8.514, 18.499], [2.015, 1.748, 21.586], [0.849, 3.556, 19.988], [2.013, 8.747, 21.582], [6.208, 6.511, 15.385], [4.413, 10.492, 23.591], [4.41, 6.99, 23.594], [6.3, 5.092, 17.89], [4.848, 10.264, 18.087], [0.601, 10.498, 22.068], [1.694, 1.787, 19.423], [7.264, 5.244, 21.589], [9.661, 6.994, 23.595], [9.9, 10.032, 16.08], [7.219, 6.998, 23.544], [6.306, 8.801, 17.622], [5.854, 3.492, 22.069], [4.883, 3.724, 18.299], [0.604, 3.498, 22.07], [5.738, 1.79, 18.02], [6.22, 7.002, 19.891], [7.265, 1.747, 21.588], [5.984, 10.371, 19.856], [7.223, 3.495, 23.546], [2.04, 5.121, 19.43], [3.263, 8.741, 23.167], [8.514, 8.745, 23.172], [7.569, 5.288, 19.427], [5.85, 6.992, 22.07], [8.517, 5.244, 23.173], [1.969, 6.997, 23.537], [3.269, 1.742, 23.17], [1.121, 7.025, 19.88], [1.351, 5.906, 15.589], [5.852, 10.493, 22.069], [-0.515, 8.747, 21.782], [6.022, 3.485, 20.0], [8.826, 8.561, 17.918], [2.243, 0.272, 15.563], [4.245, 4.245, 16.426], [8.517, 1.747, 23.173], [-0.355, 7.016, 18.281], [-0.513, 1.75, 21.783], [2.014, 5.242, 21.584], [0.599, 6.996, 22.066], [0.709, 10.484, 19.918], [0.774, 3.915, 15.805], [-0.515, 5.246, 21.78], [8.313, 1.29, 17.532], [2.903, 3.078, 18.445], [8.001, 7.844, 15.776], [5.727, 4.404, 14.673], [3.889, 5.43, 19.01], [5.586, 8.894, 12.587], [7.092, 2.869, 11.872], [3.78, -0.17, 13.775], [4.818, 0.204, 16.126], [6.907, 0.955, 15.69], [8.509, 10.482, 19.661], [4.736, 6.828, 17.227], [-0.04, 9.83, 11.624], [2.034, 5.427, 13.79], [2.616, 7.44, 15.958], [3.515, 3.211, 14.123], [5.556, 6.761, 11.414], [7.461, 3.102, 15.456], [2.459, 2.53, 16.046], [9.272, 3.42, 16.938]]}, "notes_on_the_results": {"known_limit": "Where our DFT code holds a lanthanide's 4f shell in the core, it uses pslibrary's PAW files with an added f projector. That projector was set by agreement with VASP, so a repeat in VASP isn't wholly independent. "}, "run_times": ["melt and quench of 2 cells with the learned potential PET-MAD, 64 runs (164 atoms): 2,916 to 4,838 s each on 4 vCPUs (AMD EPYC, Intel Xeon).", "r²SCAN relaxation in our DFT code, 128 runs (164 atoms): 154 to 1,115 s each on 16 vCPUs (AMD EPYC, Intel Xeon).", "HSE06 single point in our DFT code, 4 runs (164 atoms): 474 to 1,267 s each on 16 vCPUs (AMD EPYC, Intel Xeon)."]}